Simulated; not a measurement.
{"material": "amorphous CaZrO₃ on Ge", "family": "amorphous insulators on silicon, germanium and other cubic channels", "design": {"channel": "Ge", "host": "Ca", "guest": "Zr", "share": 0.5, "nitrogen": 0}, "what": "one periodic stack of amorphous CaZrO₃ and Ge(001), with two interfaces", "formula": "Ca25Zr25Ge88O91", "method": "A stack is periodic, with two abrupt interfaces on Ge(001), and has no native oxide, interlayer, hydrogen or fixed charge. The insulator has just enough extra anions to take the electrons of the faces' cut bonds. The insulator was melted and quenched between the faces by the learned potential PET-MAD, with every mass set to 25 u, under restraints that keep the channel whole, its back bonds free of anions, the anions apart and the film unpolarised. Then r²SCAN relaxed it for up to about eight steps at one k-point, with the channel's inner planes held, and lined up the two sides by the potentials at their atoms. The insulator's edges are medians over 6 cells of the glass alone, which PET-MAD quenched and r²SCAN relaxed. They are from PBE0 with 1/ε∞ of exact exchange, in one snapshot of PET-MAD's zero-point and 300 K vibrations. The channel's edges are HSE06's at r²SCAN's lattice, with the valence edge raised as spin–orbit coupling raises r²SCAN's. The code is our DFT code, but for the channel's lattice and spin–orbit shift and the glass's ε∞, which are VASP's.", "check_against_measurements": {"summary": "This method failed its check, against internal photoemission from one group on 12 channels and photoemission from seven groups on silicon. Between channels, a change in the insulator's conduction edge over the channel's valence edge was 0.68 eV off (root mean square), where 0.5 was allowed and predicting no change gives 0.70. A change of insulator was 0.69 eV off for electrons, against 0.64, and 0.87 for holes, against 0.92. Without silica, both were about twice as far off as predicting no change. Against internal photoemission, the conduction edges of insulators other than silica lay 0.5 eV too low on silicon, on average, and 0.5 eV too high on germanium. Barriers for holes were 0.7 eV too high on average, and Al₂O₃'s and HfO₂'s on silicon 0.9 to 2.3 eV too high. Nine of the alloy channels weren't compared, SiGe among them. The channel's gap, which the barrier for electrons subtracts, is unchecked, as are the density, the permittivity and the bonds.", "properties": {}}, "caveats": ["The potential feels no long-range field, and it sets where the ions near the interface end up, and so the interface's dipole. Melting eight pairs again in r²SCAN moved their mean barriers by up to 0.7 eV, and the standard errors leave that out.", "A stack has a gap if r²SCAN gives it over 0.3 eV at its one k-point. The others are averaged in, and the mean is unsound if they are the majority.", "By our own rule, a cell is partly crystallised if its cations' strongest Bragg peak is over half a perfect crystal's. Glassy ones have 0.15 to 0.4 of it, and some lie between.", "The hybrid's gaps of these glasses can miss those of real films by about 2 eV either way. Silica's is 9.9 eV against a measured 8.9 (Afanas'ev and Stesmans, 2000)."], "this_stack": {"electron_barrier_ev": 3.311, "hole_barrier_ev": 1.922, "r2scan_gap_at_one_k_point_ev": 0.451}, "mean_of_all_stacks": {"electron_barrier_ev": 2.58, "hole_barrier_ev": 2.653, "percent_with_a_gap": 100.0}, "partly_crystallised": false, "strongest_bragg_peak_of_the_cations": 0.282, "mean_atom_of_the_channel_faces": {"bonds_to_insulator_anions": 1.938, "bonds_to_insulator_cations": 0.0, "bonds_along_the_face": 0.0, "share_with_under_four_bonds": 0.062}, "largest_force_left_ev_angstrom": 0.149, "quench_ps": 13.8, "structure_from_learned_potential": {"lattice_angstrom": [[11.361, 0.0, 0.0], [0.0, 11.361, 0.0], [0.0, 0.0, 33.447]], "sites_fractional": [["Ge", 0.0223, 0.991, 0.4197], ["Ge", 0.2334, 0.2139, 0.4257], ["Ge", 0.9577, 0.4491, 0.4291], ["Ge", 0.2418, 0.7701, 0.4342], ["Ge", 0.5363, 0.0413, 0.4303], ["Ge", 0.7486, 0.2449, 0.4166], ["Ge", 0.5179, 0.5226, 0.4271], ["Ge", 0.7395, 0.7216, 0.4293], ["Ge", 0.1201, 0.3655, 0.3866], ["Ge", 0.3856, 0.1252, 0.382], ["Ge", 0.1409, 0.8644, 0.3776], ["Ge", 0.3651, 0.6346, 0.389], ["Ge", 0.6204, 0.3817, 0.3809], ["Ge", 0.8811, 0.1147, 0.3808], ["Ge", 0.6291, 0.8772, 0.3885], ["Ge", 0.8753, 0.6119, 0.3844], ["Ge", 0.0004, 0.2475, 0.34], ["Ge", 0.2564, 0.0029, 0.3388], ["Ge", 0.9986, 0.7445, 0.341], ["Ge", 0.2496, 0.4996, 0.3441], ["Ge", 0.5002, 0.2538, 0.3393], ["Ge", 0.7491, 0.9941, 0.3409], ["Ge", 0.4975, 0.7515, 0.3439], ["Ge", 0.7496, 0.4996, 0.3392], ["Ge", 0.125, 0.125, 0.2972], ["Ge", 0.375, 0.375, 0.2972], ["Ge", 0.125, 0.625, 0.2972], ["Ge", 0.375, 0.875, 0.2972], ["Ge", 0.625, 0.125, 0.2972], ["Ge", 0.875, 0.375, 0.2972], ["Ge", 0.625, 0.625, 0.2972], ["Ge", 0.875, 0.875, 0.2972], ["Ge", 0.0, 0.0, 0.2547], ["Ge", 0.25, 0.25, 0.2547], ["Ge", 0.0, 0.5, 0.2547], ["Ge", 0.25, 0.75, 0.2547], ["Ge", 0.5, 0.0, 0.2547], ["Ge", 0.75, 0.25, 0.2547], ["Ge", 0.5, 0.5, 0.2547], ["Ge", 0.75, 0.75, 0.2547], ["Ge", 0.125, 0.375, 0.2123], ["Ge", 0.375, 0.125, 0.2123], ["Ge", 0.125, 0.875, 0.2123], ["Ge", 0.375, 0.625, 0.2123], ["Ge", 0.625, 0.375, 0.2123], ["Ge", 0.875, 0.125, 0.2123], ["Ge", 0.625, 0.875, 0.2123], ["Ge", 0.875, 0.625, 0.2123], ["Ge", 0.0, 0.25, 0.1698], ["Ge", 0.25, 0.0, 0.1698], ["Ge", 0.0, 0.75, 0.1698], ["Ge", 0.25, 0.5, 0.1698], ["Ge", 0.5, 0.25, 0.1698], ["Ge", 0.75, 0.0, 0.1698], ["Ge", 0.5, 0.75, 0.1698], ["Ge", 0.75, 0.5, 0.1698], ["Ge", 0.125, 0.125, 0.1274], ["Ge", 0.375, 0.375, 0.1274], ["Ge", 0.125, 0.625, 0.1274], ["Ge", 0.375, 0.875, 0.1274], ["Ge", 0.625, 0.125, 0.1274], ["Ge", 0.875, 0.375, 0.1274], ["Ge", 0.625, 0.625, 0.1274], ["Ge", 0.875, 0.875, 0.1274], ["Ge", 0.0023, 0.0003, 0.0855], ["Ge", 0.2458, 0.2546, 0.0866], ["Ge", 0.9958, 0.5068, 0.0819], ["Ge", 0.2501, 0.7504, 0.0816], ["Ge", 0.501, 0.9966, 0.0812], ["Ge", 0.7508, 0.2499, 0.0844], ["Ge", 0.498, 0.5022, 0.0854], ["Ge", 0.7432, 0.7569, 0.0805], ["Ge", 0.1368, 0.3874, 0.0429], ["Ge", 0.3613, 0.1238, 0.0452], ["Ge", 0.1244, 0.8842, 0.0399], ["Ge", 0.3812, 0.6242, 0.0398], ["Ge", 0.6219, 0.3761, 0.0439], ["Ge", 0.883, 0.1286, 0.0438], ["Ge", 0.6237, 0.8831, 0.0306], ["Ge", 0.8653, 0.6293, 0.037], ["Ge", 0.0212, 0.2512, 0.0047], ["Ge", 0.2245, 0.034, 0.9955], ["Ge", 0.9766, 0.7838, 0.9985], ["Ge", 0.2766, 0.483, 0.9951], ["Ge", 0.4776, 0.2594, 0.007], ["Ge", 0.7799, 0.0126, 0.9923], ["Ge", 0.505, 0.7285, 0.9902], ["Ge", 0.7205, 0.5065, 0.9962], ["O", 0.6146, 0.9686, 0.6357], ["Zr", 0.9709, 0.1492, 0.6694], ["Zr", 0.609, 0.4215, 0.5947], ["Ca", 0.3394, 0.5204, 0.7226], ["O", 0.6897, 0.2879, 0.8023], ["O", 0.318, 0.5529, 0.8502], ["O", 0.1876, 0.073, 0.8544], ["O", 0.068, 0.1251, 0.618], ["Ca", 0.4109, 0.3302, 0.5113], ["Ca", 0.3394, 0.5234, 0.5854], ["O", 0.1801, 0.0591, 0.5455], ["O", 0.1021, 0.8468, 0.6091], ["O", 0.267, 0.8446, 0.8498], ["O", 0.8777, 0.0464, 0.5656], ["O", 0.2389, 0.5363, 0.9482], ["Ca", 0.1498, 0.8975, 0.7387], ["O", 0.53, 0.7947, 0.7974], ["O", 0.131, 0.6682, 0.5255], ["O", 0.3389, 0.9628, 0.7701], ["O", 0.9201, 0.6232, 0.54], ["O", 0.4103, 0.5161, 0.6574], ["O", 0.4162, 0.7438, 0.9483], ["O", 0.7322, 0.838, 0.5609], ["O", 0.1137, 0.6838, 0.8734], ["Zr", 0.0538, 0.9911, 0.577], ["O", 0.6743, 0.5261, 0.6472], ["Ca", 0.8834, 0.8689, 0.7813], ["O", 0.5543, 0.5217, 0.7506], ["O", 0.0476, 0.9993, 0.7901], ["Ca", 0.37, 0.0097, 0.8338], ["O", 0.5476, 0.5901, 0.584], ["O", 0.2207, 0.1544, 0.7461], ["Ca", 0.2202, 0.804, 0.9197], ["O", 0.3341, 0.674, 0.7686], ["Zr", 0.3901, 0.1136, 0.7333], ["O", 0.6849, 0.3148, 0.7141], ["Ca", 0.0473, 0.5464, 0.9205], ["O", 0.7772, 0.1258, 0.9556], ["O", 0.8101, 0.7636, 0.7291], ["O", 0.0421, 0.7367, 0.9541], ["O", 0.5729, 0.6526, 0.8657], ["O", 0.1472, 0.5149, 0.6885], ["O", 0.7507, 0.3148, 0.8765], ["O", 0.8494, 0.3395, 0.4441], ["O", 0.9723, 0.9173, 0.4625], ["O", 0.7297, 0.8236, 0.8979], ["Ca", 0.4804, 0.592, 0.8102], ["Zr", 0.7767, 0.4061, 0.6739], ["O", 0.451, 0.3468, 0.5812], ["O", 0.408, 0.3212, 0.7246], ["O", 0.1228, 0.5373, 0.7983], ["Zr", 0.0971, 0.9103, 0.84], ["O", 0.9668, 0.337, 0.9652], ["O", 0.8856, 0.6448, 0.9008], ["O", 0.2124, 0.358, 0.6258], ["O", 0.9837, 0.422, 0.8673], ["Ca", 0.9521, 0.6173, 0.8337], ["Zr", 0.5796, 0.3009, 0.8515], ["Ca", 0.4241, 0.9304, 0.6539], ["O", 0.869, 0.5333, 0.705], ["O", 0.7106, 0.9603, 0.8108], ["O", 0.3776, 0.3621, 0.9803], ["O", 0.0995, 0.7006, 0.4416], ["Zr", 0.4062, 0.2522, 0.9196], ["Zr", 0.9983, 0.7292, 0.4897], ["O", 0.7496, 0.055, 0.726], ["Zr", 0.2179, 0.6711, 0.8193], ["Zr", 0.8873, 0.329, 0.8248], ["Ca", 0.2084, 0.7256, 0.6578], ["Ca", 0.6415, 0.1409, 0.6734], ["Ca", 0.2731, 0.0188, 0.4884], ["O", 0.0193, 0.3632, 0.5653], ["O", 0.4986, 0.388, 0.8999], ["O", 0.6877, 0.2972, 0.6307], ["Ca", 0.7033, 0.5991, 0.9098], ["O", 0.2428, 0.4143, 0.5331], ["O", 0.5083, 0.1802, 0.9633], ["O", 0.2376, 0.2585, 0.906], ["O", 0.1099, 0.1397, 0.9794], ["O", 0.2624, 0.0088, 0.9452], ["O", 0.0575, 0.7612, 0.7002], ["Ca", 0.821, 0.9354, 0.5116], ["O", 0.7755, 0.704, 0.8113], ["O", 0.9266, 0.3453, 0.6438], ["O", 0.4658, 0.0035, 0.4735], ["O", 0.8765, 0.1648, 0.7937], ["O", 0.304, 0.8392, 0.7001], ["O", 0.8084, 0.7434, 0.4769], ["Ca", 0.7405, 0.5962, 0.7563], ["Ca", 0.4136, 0.5752, 0.9061], ["Ca", 0.0233, 0.4532, 0.7463], ["O", 0.0629, 0.9359, 0.9035], ["O", 0.9668, 0.1822, 0.8983], ["O", 0.055, 0.303, 0.798], ["Ca", 0.175, 0.392, 0.842], ["O", 0.0252, 0.0384, 0.7095], ["O", 0.6294, 0.6216, 0.4466], ["Zr", 0.5548, 0.3489, 0.7569], ["O", 0.4149, 0.1285, 0.673], ["O", 0.6567, 0.1435, 0.4456], ["O", 0.8764, 0.8933, 0.973], ["O", 0.1468, 0.5713, 0.5932], ["Zr", 0.0273, 0.7047, 0.5808], ["O", 0.4822, 0.3874, 0.8137], ["O", 0.9251, 0.8511, 0.8487], ["O", 0.3879, 0.7436, 0.6244], ["O", 0.1364, 0.0894, 0.4388], ["O", 0.8278, 0.8291, 0.6466], ["O", 0.9816, 0.2681, 0.7161], ["O", 0.0861, 0.7797, 0.7953], ["Zr", 0.9046, 0.8172, 0.906], ["Zr", 0.0484, 0.1581, 0.7612], ["Zr", 0.6627, 0.7993, 0.8395], ["O", 0.9615, 0.6167, 0.63], ["Zr", 0.0869, 0.4863, 0.5307], ["O", 0.4743, 0.4504, 0.4688], ["Ca", 0.8523, 0.2649, 0.5843], ["O", 0.54, 0.7419, 0.6965], ["O", 0.8238, 0.097, 0.6432], ["O", 0.2956, 0.2181, 0.4731], ["Ca", 0.6853, 0.8838, 0.6988], ["Zr", 0.7641, 0.9427, 0.6078], ["O", 0.9919, 0.849, 0.5377], ["O", 0.6155, 0.6151, 0.9742], ["Zr", 0.91, 0.7056, 0.683], ["O", 0.5261, 0.1587, 0.7714], ["Ca", 0.7199, 0.6386, 0.5396], ["Ca", 0.1799, 0.2472, 0.5738], ["Zr", 0.0748, 0.4579, 0.6384], ["Zr", 0.5173, 0.6474, 0.6456], ["Zr", 0.1253, 0.1104, 0.9079], ["Ca", 0.3806, 0.3128, 0.6546], ["O", 0.5107, 0.9687, 0.7182], ["O", 0.0051, 0.5015, 0.4757], ["O", 0.7546, 0.4343, 0.9513], ["O", 0.7272, 0.4163, 0.5546], ["Zr", 0.7123, 0.1082, 0.7787], ["O", 0.4777, 0.1672, 0.8715], ["Zr", 0.4315, 0.8248, 0.7447], ["Zr", 0.8411, 0.2692, 0.9268], ["O", 0.865, 0.4685, 0.7918]]}, "structure_after_r2scan": {"lattice_angstrom": [[11.361, 0.0, 0.0], [0.0, 11.361, 0.0], [0.0, 0.0, 33.447]], "sites_fractional": [["Ge", 0.0208, 0.9882, 0.4223], ["Ge", 0.2319, 0.2094, 0.4278], ["Ge", 0.9556, 0.4522, 0.4298], ["Ge", 0.2405, 0.7679, 0.4379], ["Ge", 0.5351, 0.0417, 0.4308], ["Ge", 0.7476, 0.2459, 0.417], ["Ge", 0.5113, 0.522, 0.426], ["Ge", 0.736, 0.7189, 0.43], ["Ge", 0.1199, 0.3649, 0.3885], ["Ge", 0.3833, 0.1251, 0.3826], ["Ge", 0.1408, 0.8633, 0.378], ["Ge", 0.3605, 0.6381, 0.3862], ["Ge", 0.6187, 0.3813, 0.3799], ["Ge", 0.8818, 0.1135, 0.3808], ["Ge", 0.6293, 0.8776, 0.3893], ["Ge", 0.8745, 0.6135, 0.3849], ["Ge", 0.0018, 0.2478, 0.3409], ["Ge", 0.2555, 0.0018, 0.3394], ["Ge", 0.9984, 0.7451, 0.3412], ["Ge", 0.248, 0.4984, 0.3438], ["Ge", 0.4982, 0.252, 0.3392], ["Ge", 0.7485, 0.9938, 0.341], ["Ge", 0.4984, 0.7523, 0.3436], ["Ge", 0.7499, 0.5005, 0.3395], ["Ge", 0.125, 0.125, 0.2972], ["Ge", 0.375, 0.375, 0.2972], ["Ge", 0.125, 0.625, 0.2972], ["Ge", 0.375, 0.875, 0.2972], ["Ge", 0.625, 0.125, 0.2972], ["Ge", 0.875, 0.375, 0.2972], ["Ge", 0.625, 0.625, 0.2972], ["Ge", 0.875, 0.875, 0.2972], ["Ge", 0.0, 0.0, 0.2547], ["Ge", 0.25, 0.25, 0.2547], ["Ge", 0.0, 0.5, 0.2547], ["Ge", 0.25, 0.75, 0.2547], ["Ge", 0.5, 0.0, 0.2547], ["Ge", 0.75, 0.25, 0.2547], ["Ge", 0.5, 0.5, 0.2547], ["Ge", 0.75, 0.75, 0.2547], ["Ge", 0.125, 0.375, 0.2123], ["Ge", 0.375, 0.125, 0.2123], ["Ge", 0.125, 0.875, 0.2123], ["Ge", 0.375, 0.625, 0.2123], ["Ge", 0.625, 0.375, 0.2123], ["Ge", 0.875, 0.125, 0.2123], ["Ge", 0.625, 0.875, 0.2123], ["Ge", 0.875, 0.625, 0.2123], ["Ge", 0.0, 0.25, 0.1698], ["Ge", 0.25, 0.0, 0.1698], ["Ge", 0.0, 0.75, 0.1698], ["Ge", 0.25, 0.5, 0.1698], ["Ge", 0.5, 0.25, 0.1698], ["Ge", 0.75, 0.0, 0.1698], ["Ge", 0.5, 0.75, 0.1698], ["Ge", 0.75, 0.5, 0.1698], ["Ge", 0.125, 0.125, 0.1274], ["Ge", 0.375, 0.375, 0.1274], ["Ge", 0.125, 0.625, 0.1274], ["Ge", 0.375, 0.875, 0.1274], ["Ge", 0.625, 0.125, 0.1274], ["Ge", 0.875, 0.375, 0.1274], ["Ge", 0.625, 0.625, 0.1274], ["Ge", 0.875, 0.875, 0.1274], ["Ge", 0.0042, 0.0001, 0.0851], ["Ge", 0.2446, 0.2557, 0.0879], ["Ge", 0.9958, 0.5065, 0.0833], ["Ge", 0.2497, 0.751, 0.0826], ["Ge", 0.5008, 0.9966, 0.0818], ["Ge", 0.7505, 0.2491, 0.0852], ["Ge", 0.4997, 0.5007, 0.0858], ["Ge", 0.7408, 0.7578, 0.0811], ["Ge", 0.1322, 0.3842, 0.044], ["Ge", 0.3661, 0.1314, 0.047], ["Ge", 0.1303, 0.8851, 0.0387], ["Ge", 0.3776, 0.6218, 0.0419], ["Ge", 0.6245, 0.3751, 0.0441], ["Ge", 0.8815, 0.1288, 0.0444], ["Ge", 0.6218, 0.8841, 0.0298], ["Ge", 0.8658, 0.6294, 0.0391], ["Ge", 0.0196, 0.2471, 0.0052], ["Ge", 0.2335, 0.043, 0.997], ["Ge", 0.9755, 0.7828, 0.0008], ["Ge", 0.2714, 0.4828, 0.9976], ["Ge", 0.4761, 0.2676, 0.007], ["Ge", 0.7816, 0.0156, 0.9926], ["Ge", 0.5029, 0.7202, 0.9921], ["Ge", 0.727, 0.5041, 0.9977], ["O", 0.6046, 0.9563, 0.6388], ["Zr", 0.9656, 0.139, 0.6715], ["Zr", 0.6001, 0.4109, 0.5983], ["Ca", 0.3321, 0.5073, 0.7248], ["O", 0.6813, 0.2752, 0.8029], ["O", 0.3143, 0.5348, 0.8529], ["O", 0.1906, 0.0516, 0.8567], ["O", 0.0596, 0.1136, 0.6193], ["Ca", 0.407, 0.3326, 0.5126], ["Ca", 0.3291, 0.512, 0.5896], ["O", 0.1713, 0.0492, 0.5462], ["O", 0.0904, 0.8372, 0.6105], ["O", 0.2527, 0.8146, 0.8537], ["O", 0.869, 0.0344, 0.5679], ["O", 0.2249, 0.5381, 0.9519], ["Ca", 0.1355, 0.8838, 0.7417], ["O", 0.5017, 0.8022, 0.8067], ["O", 0.1226, 0.6605, 0.5274], ["O", 0.3206, 0.9497, 0.7726], ["O", 0.9104, 0.6138, 0.5424], ["O", 0.4066, 0.4975, 0.6597], ["O", 0.4158, 0.7218, 0.9497], ["O", 0.7229, 0.8293, 0.5633], ["O", 0.1059, 0.6366, 0.877], ["Zr", 0.0445, 0.9812, 0.5781], ["O", 0.6668, 0.5143, 0.651], ["Ca", 0.8713, 0.86, 0.7849], ["O", 0.5492, 0.5098, 0.7544], ["O", 0.0388, 0.9866, 0.7927], ["Ca", 0.3753, 0.9665, 0.8358], ["O", 0.5422, 0.581, 0.5876], ["O", 0.211, 0.1513, 0.7509], ["Ca", 0.2084, 0.7519, 0.9201], ["O", 0.3273, 0.6563, 0.7721], ["Zr", 0.377, 0.1029, 0.7376], ["O", 0.6771, 0.3003, 0.7166], ["Ca", 0.0216, 0.5248, 0.9272], ["O", 0.7819, 0.1264, 0.9565], ["O", 0.8, 0.7505, 0.7322], ["O", 0.0284, 0.7223, 0.9567], ["O", 0.5634, 0.6406, 0.8692], ["O", 0.1415, 0.5059, 0.6911], ["O", 0.7328, 0.2822, 0.877], ["O", 0.8468, 0.3422, 0.4436], ["O", 0.9653, 0.9107, 0.4629], ["O", 0.7211, 0.8179, 0.9011], ["Ca", 0.4734, 0.577, 0.814], ["Zr", 0.7691, 0.3921, 0.6766], ["O", 0.4433, 0.3388, 0.5827], ["O", 0.401, 0.3084, 0.7271], ["O", 0.1103, 0.5178, 0.802], ["Zr", 0.0936, 0.8977, 0.8421], ["O", 0.9732, 0.3339, 0.9651], ["O", 0.8778, 0.641, 0.9027], ["O", 0.201, 0.3467, 0.6276], ["O", 0.9446, 0.3834, 0.8788], ["Ca", 0.9406, 0.6112, 0.8366], ["Zr", 0.5634, 0.27, 0.8524], ["Ca", 0.415, 0.9161, 0.6587], ["O", 0.8618, 0.5193, 0.7077], ["O", 0.7007, 0.9494, 0.8139], ["O", 0.3745, 0.3684, 0.9819], ["O", 0.1009, 0.6984, 0.4437], ["Zr", 0.3928, 0.2049, 0.9199], ["Zr", 0.9914, 0.7185, 0.4913], ["O", 0.7369, 0.038, 0.7279], ["Zr", 0.2084, 0.6489, 0.8223], ["Zr", 0.864, 0.31, 0.8254], ["Ca", 0.193, 0.7179, 0.6609], ["Ca", 0.6345, 0.1285, 0.6757], ["Ca", 0.2754, 0.0167, 0.4914], ["O", 0.0081, 0.3431, 0.5615], ["O", 0.4818, 0.3475, 0.9005], ["O", 0.6796, 0.2849, 0.6332], ["Ca", 0.6956, 0.6048, 0.9138], ["O", 0.2361, 0.4057, 0.5346], ["O", 0.5068, 0.1775, 0.9665], ["O", 0.2279, 0.2491, 0.9054], ["O", 0.1066, 0.1312, 0.9817], ["O", 0.2855, 0.0409, 0.9469], ["O", 0.0433, 0.7525, 0.7027], ["Ca", 0.8124, 0.9254, 0.5142], ["O", 0.76, 0.6985, 0.8143], ["O", 0.9202, 0.3349, 0.6452], ["O", 0.4675, 0.0013, 0.4742], ["O", 0.8629, 0.1487, 0.7943], ["O", 0.2914, 0.8251, 0.704], ["O", 0.8014, 0.7371, 0.4779], ["Ca", 0.7345, 0.5828, 0.7599], ["Ca", 0.4093, 0.5374, 0.909], ["Ca", 0.014, 0.4393, 0.7499], ["O", 0.0701, 0.9155, 0.9078], ["O", 0.9651, 0.1536, 0.9001], ["O", 0.0376, 0.2884, 0.8034], ["Ca", 0.1616, 0.376, 0.8478], ["O", 0.0204, 0.0292, 0.7115], ["O", 0.6228, 0.6198, 0.4443], ["Zr", 0.5469, 0.3373, 0.7595], ["O", 0.3979, 0.1128, 0.6772], ["O", 0.6523, 0.1478, 0.4452], ["O", 0.875, 0.8904, 0.9754], ["O", 0.1331, 0.5518, 0.5928], ["Zr", 0.0201, 0.6938, 0.5818], ["O", 0.4753, 0.3713, 0.8163], ["O", 0.9226, 0.8422, 0.8526], ["O", 0.3744, 0.726, 0.6284], ["O", 0.1348, 0.0858, 0.4412], ["O", 0.8103, 0.8119, 0.6492], ["O", 0.9735, 0.2576, 0.7185], ["O", 0.0758, 0.762, 0.7996], ["Zr", 0.8977, 0.8119, 0.9096], ["Zr", 0.0385, 0.1468, 0.7644], ["Zr", 0.6477, 0.792, 0.8437], ["O", 0.9607, 0.6093, 0.633], ["Zr", 0.0793, 0.4747, 0.5327], ["O", 0.4601, 0.453, 0.4673], ["Ca", 0.8439, 0.2522, 0.5862], ["O", 0.524, 0.7275, 0.7004], ["O", 0.8177, 0.0839, 0.6459], ["O", 0.2971, 0.2131, 0.4747], ["Ca", 0.6719, 0.8677, 0.7021], ["Zr", 0.7544, 0.9309, 0.611], ["O", 0.9821, 0.8386, 0.5387], ["O", 0.6182, 0.6115, 0.9789], ["Zr", 0.8973, 0.6931, 0.6857], ["O", 0.5144, 0.1465, 0.776], ["Ca", 0.7106, 0.6299, 0.5448], ["Ca", 0.1712, 0.2363, 0.5746], ["Zr", 0.0661, 0.4486, 0.6421], ["Zr", 0.508, 0.6335, 0.6489], ["Zr", 0.1253, 0.0939, 0.9091], ["Ca", 0.3674, 0.2966, 0.6575], ["O", 0.4984, 0.9548, 0.7228], ["O", 0.9978, 0.5077, 0.4765], ["O", 0.7629, 0.4395, 0.952], ["O", 0.7164, 0.4072, 0.5577], ["Zr", 0.6983, 0.0932, 0.7801], ["O", 0.4657, 0.1287, 0.872], ["Zr", 0.4158, 0.8121, 0.7486], ["Zr", 0.8523, 0.2698, 0.9217], ["O", 0.8551, 0.459, 0.7964]]}, "definitions": "The barrier for holes is the channel's valence edge less the insulator's, and that for electrons is the insulator's conduction edge less the channel's. By our own rule, the glass's valence edge passes over one filled level for every 20 anions, which in oxides usually puts it 0.2 to 0.7 eV under the highest, and with nitrogen can put it further. Its conduction edge passes over up to as many empty levels that are spread over fewer than ten atoms.", "run_times": ["r²SCAN and HSE06 on the channel's crystal in our DFT code (8 atoms): 44 s on 16 vCPUs (Intel Xeon).", "melt, quench and vibrations of the glass with PET-MAD, 6 runs (105 atoms): 1,659 to 1,747 s each on 4 vCPUs (AMD EPYC).", "r²SCAN relaxation of the glass in our DFT code, 6 runs (105 atoms): 138 to 1,186 s each on 16 vCPUs (AMD EPYC, Intel Xeon).", "levels of the glass in our DFT code, once with HSE06 and twice with dielectric-dependent PBE0, 6 runs (105 atoms): 215 to 471 s each on 16 vCPUs (AMD EPYC, Intel Xeon).", "melt and quench of the insulator on the channel with PET-MAD, 10 runs (229 atoms): 800 to 1,301 s each on 16 vCPUs (AMD EPYC, Intel Xeon).", "r²SCAN relaxation of the stack in our DFT code, 10 runs (229 atoms): 224 to 701 s each on 16 vCPUs (AMD EPYC, Intel Xeon)."]}